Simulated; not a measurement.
{"formula": "RbCe2Br6", "space_group": "C2/c", "property": "magnetic ground state among collinear orders", "method": {"name": "r²SCAN+U (U = 1 eV on Ce)", "program": "dft", "known_error": "On oxides and halides of Ce and uranium we have tested it on only two measured magnets, which are too few to give its error."}, "notes": ["The moments are spins alone, and a site's is that within a sphere whose radius is about 0.4 of its atom's shortest bond.", "In our tests on UO₂, CeO₂ and CeF₃, the gap in r²SCAN+U was about 1 to 3 eV too narrow (against the measured gaps in Chen and Kaltsoyannis, J. Phys. Chem. C 126, 11426, 2022; Lukens et al., Chemical Science, 2023; and Itoh et al., Journal of Luminescence, 2009)."], "caution": "Some of these results are doubtful; see the notes after them.", "values": {"magnetic_order": "ferromagnetic", "kind_of_order_is_decided_in_this_method": false, "net_moment_μB_per_formula_unit": 3.0, "magnetisation_T": 0.096, "site_moments_μB": {"Ce": 1.39}, "list_of_orders": [{"order": "spins opposed in none of the Ce–Ce pairs at 4.33 Å, none at 4.55 Å, all at 6.79 Å and all at 6.85 Å", "energy_meV_per_magnetic_atom": -0.5}, {"order": "parallel spins", "energy_meV_per_magnetic_atom": 0}, {"order": "spins opposed in none of the Ce–Ce pairs at 4.33 Å, half at 4.55 Å, none at 6.79 Å and all at 6.85 Å", "energy_meV_per_magnetic_atom": 0.6}, {"order": "spins opposed in none of the Ce–Ce pairs at 4.33 Å, half at 4.55 Å, none at 6.79 Å and none at 6.85 Å", "energy_meV_per_magnetic_atom": 0.6}, {"order": "spins opposed in all of the Ce–Ce pairs at 4.33 Å, none at 4.55 Å, all at 6.79 Å and none at 6.85 Å", "energy_meV_per_magnetic_atom": 28}]}, "structure": {"cell": {"a": 15.987, "b": 12.779, "c": 7.967, "beta": 115.92}, "sites": [["Rb", "4e", 0, 0.1805, 0.25], ["Ce", "8f", 0.2363, 0.4232, 0.9239], ["Br", "8f", 0.1282, 0.0423, 0.6717], ["Br", "8f", 0.1306, 0.4057, 0.5076], ["Br", "8f", 0.1374, 0.2608, 0.0388]], "relaxed_in": "r²SCAN+U (U = 1 eV on Ce)", "starting_structure": "a calculated one from the Alexandria database"}, "ground_state": {"method": "r²SCAN+U", "program": "dft", "energy_above_hull_meV_per_atom": 29}, "notes_on_the_results": {"notes": ["By their coarse meshes of k-points, the list's energies can be several meV off.", "The magnetic order is undecided, since the lowest states are too close to rank with confidence. One of them has opposed spins and no net moment, and the values are for another.", "This is the lowest state found from 20 collinear starts. The list's distances and energies, per Ce, are from rougher runs with fewer k-points, on the structure relaxed from parallel spins. With the full k-points, and relaxed only where that promised a gain, the best other state lies within 0.1 meV per Ce of it. The list leaves out further states, from +0.8 up.", "An order of the f orbitals shifts atoms by up to 0.06 Å, which is averaged out in the structure that is given. Before that averaging, half of Ce has 6 Br at 2.98 to 3.05 Å and half has 6 Br at 2.98 to 3.03 Å.", "The electrons with a U may settle in several states, and this is the lowest that a search found in this cell. The orbitals with a U have less symmetry than the starting structure, and the atoms were free to follow. The moment on Ce is the spin alone, without the orbital moment, which opposes the spin and is usually larger."]}}